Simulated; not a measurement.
{"formula": "Pr2Ru2O7", "space_group": "Fd-3m", "property": "phonon spectrum", "method": {"name": "harmonic phonons by finite displacements in r²SCAN", "program": "Our DFT code for the forces and phonopy 4.13 for the interpolation, with our own scripts for the force constants and sums", "known_error": "In our tests of r²SCAN on magnetic insulators, mostly with a U, the highest optical frequency at Γ, without any longitudinal shift, was typically 1% from the measured one and at worst 35% (17 crystals), and the entropy, which lacks the spins' part, up to 22% too low (4)."}, "notes": ["The force constants are from frozen waves at 4 distinct wavevectors, on a superlattice that is at least 14 Å across.", "Its magnetic state has less symmetry than its space group, as has any distortion that comes with it, which can split modes, and where it makes two kinds of one named point, the softer is listed.", "The sums over the modes are given whether or not the crystal survives to each temperature, and leave out anharmonicity, thermal expansion and the spins' part.", "The sums also lack the part of the 4f electrons that are held in the core.", "An instability between the calculated wavevectors could be missed, as could a weak one to a uniform strain.", "The Debye temperature is that of a Debye spectrum with the same mean frequency, and can lie far from the usual one, which rests on the sound waves.", "The dispersion's lines are in the reciprocal axes of the conventional cell, and run from Γ up to the wave that doubles the primitive cell. A point with * is interpolated, which is least sure for the lowest branches, and can make a real mode imaginary. The moments make some equivalent directions unlike. Each line is only one of those, and its indices don't say which. Without the LO–TO splitting, its longitudinal modes may be too low at ζ = 0, and any interpolated point is less sure.", "Our tests of these vibrations against measurement had no crystal with a partly filled 4f shell in the core.", "The remaining notes are on the crystal's structure and ground state.", "Pr is calculated as trivalent, with its 4f electrons held in the core, so their moment and levels are left out. Its PAW file is pslibrary's, regenerated with an added f projector that was set by agreement with VASP.", "Pr's filled 4f level can really lie above the anions' bands, and narrow the gap greatly.", "r²SCAN can choose the wrong magnetic order, or give one to a crystal that really has none."], "caution": "Some of these results are doubtful; see the notes after them.", "values": {"has_imaginary_modes": false, "highest_frequency_cm-1": 634, "optical_frequencies_at_gamma_cm-1": [44, 44, 46, 90, 91, 111, 113, 113, 138, 140, 140, 175, 177, 177, 231, 233, 236, 237, 237, 238, 261, 261, 266, 297, 305, 308, 308, 322, 327, 327, 330, 336, 337, 337, 354, 412, 412, 414, 419, 426, 426, 445, 452, 453, 455, 455, 461, 470, 470, 471, 499, 499, 500, 508, 539, 546, 546, 586, 587, 587, 620, 620, 624], "frequencies_at_zone_boundary_cm-1": {"L": [48, 64, 64, 72, 73, 96, 99, 120, 124, 125, 135, 137, 168, 168, 187, 189, 189, 192, 192, 207, 235, 239, 241, 242, 246, 263, 284, 285, 293, 296, 305, 323, 329, 336, 337, 354, 356, 361, 404, 406, 411, 413, 417, 424, 425, 435, 443, 456, 456, 457, 463, 467, 475, 491, 503, 515, 524, 535, 546, 564, 574, 587, 590, 616, 623, 626], "X": [63, 65, 79, 79, 87, 88, 117, 122, 122, 122, 148, 149, 179, 180, 188, 188, 194, 195, 195, 197, 220, 220, 221, 230, 255, 255, 281, 281, 295, 295, 299, 308, 317, 330, 353, 357, 380, 382, 382, 398, 406, 406, 430, 434, 438, 439, 439, 461, 462, 464, 464, 467, 478, 487, 487, 498, 534, 550, 564, 564, 578, 588, 588, 588, 626, 632]}, "dispersion_cm-1": {"(ζ, 0, 0)": {"ζ = 0": [0, 0, 0, 44, 44, 46, 90, 91, 111, 113, 113, 138, 140, 140, 175, 177, 177, 231, 233, 236, 237, 237, 238, 261, 261, 266, 297, 305, 308, 308, 322, 327, 327, 330, 336, 337, 337, 354, 412, 412, 414, 419, 426, 426, 445, 452, 453, 455, 455, 461, 470, 470, 471, 499, 499, 500, 508, 539, 546, 546, 586, 587, 587, 620, 620, 624], "ζ = 1/2*": [50, 52, 59, 59, 60, 88, 95, 107, 125, 127, 136, 137, 138, 166, 168, 170, 177, 218, 221, 221, 225, 237, 245, 246, 252, 273, 283, 298, 300, 302, 312, 315, 317, 322, 343, 345, 359, 373, 395, 402, 404, 425, 431, 431, 435, 436, 444, 449, 456, 461, 463, 464, 465, 492, 512, 519, 522, 529, 535, 541, 583, 587, 591, 609, 626, 632], "ζ = 1": [64, 65, 77, 80, 86, 86, 116, 119, 123, 123, 147, 147, 180, 181, 182, 188, 190, 194, 196, 199, 221, 222, 223, 228, 254, 255, 280, 286, 288, 293, 293, 297, 316, 325, 347, 354, 382, 383, 387, 388, 397, 408, 417, 424, 432, 433, 438, 440, 447, 462, 465, 466, 467, 485, 486, 510, 534, 538, 565, 565, 579, 583, 585, 588, 631, 633]}, "(ζ, ζ, 0)": {"ζ = 0": [0, 0, 0, 44, 44, 46, 90, 91, 111, 113, 113, 138, 140, 140, 175, 177, 177, 231, 233, 236, 237, 237, 238, 261, 261, 266, 297, 305, 308, 308, 322, 327, 327, 330, 336, 337, 337, 354, 412, 412, 414, 419, 426, 426, 445, 452, 453, 455, 455, 461, 470, 470, 471, 499, 499, 500, 508, 539, 546, 546, 586, 587, 587, 620, 620, 624], "ζ = 1/2*": [54, 62, 66, 70, 77, 92, 103, 115, 123, 136, 140, 142, 148, 168, 171, 182, 190, 192, 218, 225, 229, 232, 232, 243, 250, 267, 280, 289, 290, 292, 306, 320, 330, 336, 337, 344, 364, 370, 395, 398, 408, 415, 423, 429, 432, 435, 449, 453, 456, 458, 463, 467, 472, 493, 500, 506, 524, 544, 545, 551, 581, 586, 591, 612, 624, 629], "ζ = 1": [63, 65, 79, 79, 87, 88, 117, 122, 122, 122, 148, 149, 179, 180, 188, 188, 194, 195, 195, 197, 220, 220, 221, 230, 255, 255, 281, 281, 295, 295, 299, 308, 317, 330, 353, 357, 380, 382, 382, 398, 406, 406, 430, 434, 438, 439, 439, 461, 462, 464, 464, 467, 478, 487, 487, 498, 534, 550, 564, 564, 578, 588, 588, 588, 626, 632]}, "(ζ, ζ, ζ)": {"ζ = 0": [0, 0, 0, 44, 44, 46, 90, 91, 111, 113, 113, 138, 140, 140, 175, 177, 177, 231, 233, 236, 237, 237, 238, 261, 261, 266, 297, 305, 308, 308, 322, 327, 327, 330, 336, 337, 337, 354, 412, 412, 414, 419, 426, 426, 445, 452, 453, 455, 455, 461, 470, 470, 471, 499, 499, 500, 508, 539, 546, 546, 586, 587, 587, 620, 620, 624], "ζ = 1/4*": [42, 43, 46, 59, 60, 86, 95, 96, 118, 119, 136, 137, 140, 160, 172, 173, 175, 219, 221, 228, 235, 235, 238, 252, 255, 271, 288, 296, 301, 306, 309, 319, 323, 333, 336, 349, 354, 361, 404, 405, 415, 422, 424, 428, 438, 442, 449, 452, 456, 460, 465, 467, 471, 499, 501, 512, 523, 530, 534, 546, 586, 587, 590, 619, 622, 626], "ζ = 1/2": [48, 64, 64, 72, 73, 96, 99, 120, 124, 125, 135, 137, 168, 168, 187, 189, 189, 192, 192, 207, 235, 239, 241, 242, 246, 263, 284, 285, 293, 296, 305, 323, 329, 336, 337, 354, 356, 361, 404, 406, 411, 413, 417, 424, 425, 435, 443, 456, 456, 457, 463, 467, 475, 491, 503, 515, 524, 535, 546, 564, 574, 587, 590, 616, 623, 626]}}, "density_of_states": {"bin_width_cm-1": 40, "percent_of_modes": [0, 7, 5, 7, 8, 8, 5, 8, 7, 5, 10, 11, 5, 5, 6, 4]}, "mean_frequency_cm-1": 330, "mean_frequency_by_element_cm-1": {"Pr": 133, "Ru": 230, "O": 415}, "debye_temperature_of_the_mean_frequency_K": 634, "widest_gap_cm-1": 0, "zero_point_energy_meV_per_atom": 61.4, "vibrational_free_energy_meV_per_atom": {"50 K": 61, "100 K": 59, "200 K": 50, "298 K": 32, "600 K": -58, "1000 K": -234}, "vibrational_entropy_J_per_K_mol_atoms": {"50 K": 1.6, "100 K": 5.2, "200 K": 13.4, "298 K": 20.5, "600 K": 35.8, "1000 K": 48.1}, "isochoric_heat_capacity_J_per_K_mol_atoms": {"50 K": 3.1, "100 K": 8.0, "200 K": 15.8, "298 K": 19.8, "600 K": 23.4, "1000 K": 24.4}, "isochoric_specific_heat_at_298_K_J_per_g_K": 0.365, "mean_on_site_force_constant_N_per_m": {"Pr": 215, "Ru": 382, "O": 177}, "rms_displacement_along_one_axis_at_298_K_Å": {"Pr": 0.082, "Ru": 0.055, "O": 0.074}, "rms_displacement_along_one_axis_at_0_K_Å": {"Pr": 0.035, "Ru": 0.03, "O": 0.054}}, "structure": {"origin_choice": 2, "cell": {"a": 10.439}, "sites": [["Pr", "16c", 0, 0, 0], ["Ru", "16d", 0.5, 0.5, 0.5], ["O", "8a", 0.125, 0.125, 0.125], ["O", "48f", 0.4207, 0.125, 0.125]], "relaxed_in": "r²SCAN", "starting_structure": "a calculated one from the Materials Project"}, "ground_state": {"method": "r²SCAN", "program": "our DFT code", "energy_above_hull_meV_per_atom": 12, "magnetic_order_without_4f_moments": "antiferromagnetic", "kind_of_order_is_decided_in_this_method": false}, "notes_on_the_results": {"notes": ["With so small a gap the electrons are smeared by 0.15 eV, as a metal's are, which can put some of them across it.", "The band gap in r²SCAN is too small for Born charges, so the LO–TO splitting is left out near Γ, and the top of each band of modes may be too low. So may the highest frequency, and any gap between the bands may be too wide or not be real.", "The zone's boundary is listed only where a wave doubles the cell. The softest mode there has 99% of its kinetic energy on Pr, and moves the atoms mostly across the wavevector. Pr moves furthest.", "The spectrum has no gap wider than 6 cm⁻¹.", "The forces are those of its calculated antiferromagnetic order at 0 K.", "The remaining notes are on the crystal's structure and ground state.", "The magnetic order is undecided, since the states that were compared may fill their orbitals differently.", "In its magnetic order, a distortion shifts atoms by up to 0.02 Å, which is averaged out in the structure that is given.", "Without a U, the gap in r²SCAN of a compound with moments on an open d shell can be several times too narrow.", "The ground state leaves out spin–orbit coupling, which is strong on Ru, and can change or remove the moments, and with them the order and any gap."]}, "run_times": {"this_property": ["Our DFT code, r²SCAN single point, 83 runs (spin-polarised): from 45 s (44 atoms, 64 k-points) to 3.6 min (88 atoms, 32 k-points) on 16 vCPUs, summing to 3.1 h.", "phonopy, phonon spectrum and thermal properties from given force constants (22 atoms): 3 s on 4 vCPUs (AMD EPYC).", "phonopy, phonon density of states from given force constants (22 atoms): 2 s on 4 vCPUs (AMD EPYC).", "phonopy, phonon dispersion from given force constants (22 atoms): 2 s on 4 vCPUs (AMD EPYC).", "Together these used 49 vCPU-hours."]}}